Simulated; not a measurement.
{"formula": "Y2MgMnC", "space_group": "P4/mmm", "property": "magnetocrystalline anisotropy and orbital moments", "method": {"name": "r²SCAN with spin–orbit coupling, in the projected form, by second variation, summed by tetrahedra", "program": "dft", "known_error": "On 20 ferromagnetic metals in our tests, given their measured structures and orders, it had the measured easy direction for 16 and the anisotropy constant within a factor of two for 10, but another order can reverse its sign. r²SCAN has no unique form for spins that can tilt. On 60 random magnets with small cells, in the DFT code but with smearing, older PAW data and coarser k-meshes, the spin–orbit part in its multicollinear form, which we trust less, differed from the projected form's by a median of 21%, and had the other sign for 6. In the projected form, second variation came within 10% of self-consistent runs for 56 of the 58 of those that had both."}, "notes": ["The anisotropy is for 0 K, and includes the dipolar energy. We haven't tested the orbital moments against measurements.", "The remaining notes are on the crystal's structure and ground state.", "r²SCAN can give a metal moments that are too large, or that the real one lacks, and can choose the wrong order."], "values": {"anisotropy_constant_MJ_per_m3": -0.19, "anisotropy_energy_meV_per_magnetic_atom": -0.12, "easy_plane_at_right_angles_to": "c", "direction_is_clear_of_the_k_point_error": true, "orbital_moments_μB": {"spins along c": {"Mn": 0.004}, "spins along a": {"Mn": 0.004}}}, "structure": {"cell": {"a": 5.06, "c": 3.968}, "sites": [["Y", "2e", 0, 0.5, 0.5], ["Mg", "1a", 0, 0, 0], ["Mn", "1c", 0.5, 0.5, 0], ["C", "1d", 0.5, 0.5, 0.5]], "relaxed_in": "r²SCAN", "starting_structure": "a calculated one from the Alexandria database"}, "ground_state": {"method": "r²SCAN", "program": "dft", "energy_above_hull_meV_per_atom": 5, "magnetic_order": "antiferromagnetic"}, "notes_on_the_results": {"notes": ["In the calculated order, spins are opposed in all of the Mn–Mn pairs at 3.97 Å and in all at 5.06 Å. The real crystal's pattern can be another.", "Spin–orbit coupling is added to the collinear state by second variation. In r²SCAN the spin moments within atomic spheres are Mn ±2.97 μB.", "The spins lie in the plane at right angles to c. Along c they cost 0.119 meV per magnetic atom more, so K = −0.187 MJ/m³, to within about 0.003 from the k-points and how they are summed.", "In meV per magnetic atom, the energy along a less that along c is made of −0.102 from spin–orbit coupling in second variation with smearing, −0.003 from removing the smearing and −0.014 from the dipolar fields between the atoms (without a sample's shape). Half the change in each element's spin–orbit energy is Y +0.101, Mg −0.002, Mn −0.202, C +0.004. That splits what two elements cause together equally between them, and would add up to the first part if second order were exact.", "Orbital moments are means over a site's atoms, projected on orthogonalised (Löwdin) atomic orbitals, in second variation, and positive where parallel to the atom's spin.", "The dipolar part is summed over the spin density of the run without spin–orbit coupling. It leaves out each atom's field on itself, taking an atom to be all the points that lie nearest to it. With touching spheres as the atoms, it would be −0.045 meV per magnetic atom, in place of −0.014.", "In its projected form, r²SCAN sees the spin density only along the direction that is being tested, so a tilt of the spins away from that direction has no exchange field.", "The finest k-mesh has 1,728 points. The directions' energies are summed on it by tetrahedra, which have no smearing but converge more slowly with the k-mesh. The density, the spin and orbital moments and the elements' shares have a Gaussian smearing of 0.1 eV. The PAW data and the cutoff, of 528 eV, are the defaults of the DFT code."]}, "run_times": {"this_property": ["r²SCAN single point (10 atoms, 6×6×6 k-mesh, spin-polarised): 21 s on 4 vCPUs (Intel Xeon).", "NumPy and SciPy, dipolar sum over the spin density: 7 s on 4 vCPUs (Intel Xeon).", "r²SCAN single point with force-theorem magnetic anisotropy, continued from the converged state (10 atoms, 6×6×6 k-mesh, 12×12×12 k-mesh for the non-self-consistent bands, spin-polarised): 2.9 min on 4 vCPUs (Intel Xeon).", "Together these used 13 vCPU-minutes."]}}